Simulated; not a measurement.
{"series": "La on Ba's site in different crystals", "what_changes": "the host, in order of its band gap", "about": "These values are gathered from the members' own records, and the series may have further members that aren't given here. A pair of members is compared in the methods that have both. The methods disagree on it if two put it in opposite orders, each by more than any stated margin, and it's otherwise too close to tell if one is within that margin. Signs are counted likewise. A percentage is null where the mean size is within the margin. Agreement between methods doesn't show that they're right.", "quantities": [{"quantity": "the donor level, at which it stops being positive, in eV below the conduction-band bottom", "methods_and_checks": ["Each member is one guest atom in a supercell at one k-point, corrected for the cell's size, and usually by a larger cell in r²SCAN, which in narrow gaps has four. With VASP its structures were searched for in PBEsol and relaxed in r²SCAN, with rVV10 where that is named. The hybrids HSE06 and DD-RSH-CAM, in our DFT code, start mainly from those and from each other's, and r²SCAN's levels are set against HSE06's band edges, so the three aren't independent. Spin–orbit coupling is left out. Where an element has several sites, members may be on different ones. A value that isn't settled is left out, and the members' own records have further doubts. On 104 measured levels r²SCAN was 14% of the gap off on average, which passed our mark. It missed on 3d metals on a site and in Ge. On 105 measured levels HSE06 was 13% of the gap off on average, which passed our mark. It missed on 3d metals on a site, on interstitials and in Ge. On 98 measured levels DD-RSH-CAM was 16% of the gap off on average, which passed our mark. It missed on 3d metals on a site, on interstitials, in Ge, on single acceptors, on interstitial hydrogen and on 3d metals. The tests of the method as it's run here weren't blind: the calculation, and our rules for which values count, were refined after results on those cases had been seen, though nothing was fitted to them. In earlier blind tests against measurement, all three passed our mark on hydrogen and missed it on single donors, and r²SCAN passed it on 3d metals and missed it on single acceptors. A level in the gap is never negative, so the tally of signs says nothing here."], "members": [{"member": "BaTiO3 (P4mm)", "note": "A hydrogen-like model gives it in r²SCAN and HSE06. The host is probably unstable at 0 K.", "r²SCAN": 0.0, "HSE06": 0.0, "DD-RSH-CAM": 0.64}, {"member": "BaTiO3 (R3m)", "note": "It isn't settled in r²SCAN. It has no larger supercell.", "HSE06": 0.49, "DD-RSH-CAM": 1.2}], "agreement": {"margin": 0.05, "all methods": {"on_each_member's_sign": {"agree": 1, "disagree": 0, "too_close_to_tell": 1}, "on_each_pair's_order": {"agree": 1, "disagree": 0}}, "DD-RSH-CAM against HSE06": {"on_each_member's_sign": {"agree": 1, "disagree": 0, "too_close_to_tell": 1}, "on_each_pair's_order": {"agree": 1, "disagree": 0}, "mean_difference": 0.675, "mean_absolute_difference_as_percent_of_the_mean_size": 275.5, "mean_absolute_difference_in_changes_between_members_as_percent_of_their_mean_size": 14.3}}}, {"quantity": "formation energy from the elements at 0 K, with the Fermi level in mid-gap, in eV", "methods_and_checks": ["The guest comes from its element at 0 K, and any atom that it replaces returns to its own, so no compound limits their chemical potentials. The Fermi level is in the middle of HSE06's gap, and each method has its own lowest charge there. The elements have r²SCAN's structures and magnetic orders in each method, but for weak moments and moves worth under 0.05 eV, and any change that r²SCAN found in a larger supercell is added in each. Unless it's noted otherwise, the r²SCAN and rev-vdW-DF2 values are VASP's, shifted by our DFT code's difference from it on single points in r²SCAN. The HSE06 value comes from the same code and supercells as its levels, with no dispersion forces. The rev-vdW-DF2 value comes from single points in VASP on r²SCAN's structures and spins, at each charge within 0.5 eV of the lowest in r²SCAN. HSE06's and rev-vdW-DF2's formation energies haven't been checked against measurements."], "members": [{"member": "BaTiO3 (P4mm)", "note": "HSE06's value rests on elemental La, and a hybrid is poorly suited to a metal with partly filled d bands. The shift of VASP's values is 0.20 eV upwards. The host is probably unstable at 0 K.", "r²SCAN": -2.62, "HSE06": -2.67, "rev-vdW-DF2": -2.29}, {"member": "BaTiO3 (R3m)", "note": "HSE06's value rests on elemental La, and a hybrid is poorly suited to a metal with partly filled d bands. The shift of VASP's values is 0.21 eV upwards. It has no larger supercell.", "r²SCAN": -2.46, "HSE06": -2.46, "rev-vdW-DF2": -2.14}], "agreement": {"margin": 0.1, "all methods": {"on_each_member's_sign": {"agree": 2, "disagree": 0}, "on_each_pair's_order": {"agree": 1, "disagree": 0}}, "HSE06 against r²SCAN": {"on_each_member's_sign": {"agree": 2, "disagree": 0}, "on_each_pair's_order": {"agree": 1, "disagree": 0}, "mean_difference": -0.025, "mean_absolute_difference_as_percent_of_the_mean_size": 1.0, "mean_absolute_difference_in_changes_between_members_as_percent_of_their_mean_size": 31.2}, "rev-vdW-DF2 against r²SCAN": {"on_each_member's_sign": {"agree": 2, "disagree": 0}, "on_each_pair's_order": {"agree": 1, "disagree": 0}, "mean_difference": 0.325, "mean_absolute_difference_as_percent_of_the_mean_size": 12.8, "mean_absolute_difference_in_changes_between_members_as_percent_of_their_mean_size": 6.3}}}]}